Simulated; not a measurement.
{"formula": "CuB2S4O16", "space_group": "P-1", "property": "phonon spectrum", "method": {"name": "harmonic phonons by finite displacements in r²SCAN", "program": "The DFT code for the forces and phonopy 4.13 for the interpolation, with our own scripts for the force constants and sums", "known_error": "In our tests of r²SCAN on magnetic insulators, mostly with a U, the highest optical frequency at Γ, without any longitudinal shift, was typically 1% from the measured one and at worst 35% (17 crystals), and the entropy, which lacks the spins' part, up to 22% too low (4)."}, "notes": ["The force constants are from frozen waves at 8 distinct wavevectors, on a superlattice that is at least 10 Å across.", "The LO–TO splitting is from Born charges and ε∞ found by perturbation theory with PBEsol+U, on the crystal as relaxed in PBEsol+U, with a U of 7 eV on Cu, so the longitudinal modes and the highest frequency are less sure than the rest.", "The optical frequencies at Γ are without the shift of the longitudinal modes.", "The sums over the modes are given whether or not the crystal survives to each temperature, and leave out anharmonicity, thermal expansion and the spins' part.", "An instability between the calculated wavevectors could be missed, as could a weak one to a uniform strain.", "The Debye temperature is that of a Debye spectrum with the same mean frequency, and can lie far from the usual one, which rests on the sound waves.", "Wavevectors q are in the reciprocal axes of the conventional cell.", "The remaining notes are on the crystal's structure and ground state.", "r²SCAN can choose the wrong magnetic order, or give one to a crystal that really has none."], "caution": "Some of these results are doubtful; see the notes after them.", "values": {"has_imaginary_modes": false, "highest_frequency_cm-1": 1415, "optical_frequencies_at_gamma_cm-1": [74, 89, 94, 104, 112, 123, 141, 146, 152, 172, 187, 208, 210, 224, 240, 264, 273, 310, 320, 322, 331, 350, 377, 389, 412, 418, 443, 450, 477, 507, 522, 528, 532, 552, 556, 561, 594, 600, 610, 614, 632, 637, 701, 726, 848, 855, 885, 889, 898, 918, 955, 969, 985, 1005, 1012, 1026, 1079, 1136, 1137, 1147, 1162, 1210, 1341, 1350, 1378, 1381], "highest_longitudinal_frequency_at_gamma_cm-1": 1413, "frequencies_at_zone_boundary_cm-1": {"q = (0, 1/2, 0)": [31, 61, 68, 83, 87, 102, 115, 122, 134, 143, 149, 158, 169, 172, 190, 206, 212, 228, 258, 268, 288, 313, 336, 345, 357, 383, 390, 415, 420, 424, 474, 481, 515, 519, 526, 541, 555, 568, 571, 581, 594, 603, 618, 649, 669, 685, 711, 862, 875, 882, 897, 917, 919, 968, 975, 994, 994, 1027, 1092, 1105, 1113, 1144, 1167, 1191, 1196, 1342, 1351, 1380, 1390], "q = (0, 1/2, 1/2)": [35, 53, 67, 91, 100, 102, 107, 120, 124, 138, 138, 152, 153, 166, 182, 203, 231, 247, 252, 275, 309, 312, 314, 339, 371, 374, 390, 419, 419, 434, 474, 483, 507, 520, 527, 537, 550, 570, 580, 584, 596, 599, 606, 649, 674, 681, 714, 863, 873, 882, 900, 915, 919, 971, 972, 977, 993, 1036, 1083, 1105, 1121, 1142, 1144, 1184, 1213, 1347, 1349, 1382, 1386], "q = (1/2, 0, 0)": [42, 57, 79, 85, 90, 95, 109, 128, 129, 145, 145, 159, 170, 190, 207, 209, 224, 235, 264, 273, 303, 315, 320, 338, 351, 373, 394, 412, 418, 442, 449, 476, 511, 523, 528, 531, 551, 556, 561, 596, 596, 611, 613, 629, 639, 699, 722, 849, 858, 883, 896, 904, 917, 967, 969, 985, 1004, 1006, 1038, 1080, 1129, 1133, 1145, 1184, 1193, 1355, 1380, 1394, 1406], "q = (0, 0, 1/2)": [48, 54, 69, 77, 86, 93, 108, 120, 128, 134, 146, 148, 164, 186, 198, 214, 215, 262, 264, 273, 296, 313, 326, 329, 356, 374, 401, 415, 422, 427, 456, 487, 508, 522, 527, 535, 547, 562, 564, 592, 600, 609, 615, 638, 640, 704, 727, 850, 860, 886, 887, 897, 918, 955, 970, 984, 1013, 1013, 1077, 1127, 1141, 1144, 1157, 1203, 1217, 1347, 1349, 1379, 1381], "q = (1/2, 1/2, 0)": [58, 62, 73, 86, 99, 100, 122, 135, 135, 149, 157, 167, 168, 179, 192, 203, 207, 232, 260, 269, 280, 316, 330, 348, 353, 386, 388, 419, 420, 420, 473, 481, 516, 517, 528, 540, 545, 569, 570, 581, 595, 597, 615, 655, 666, 667, 703, 865, 881, 882, 901, 917, 920, 962, 971, 972, 984, 1029, 1035, 1112, 1112, 1141, 1152, 1172, 1175, 1356, 1378, 1390, 1404], "q = (1/2, 1/2, 1/2)": [58, 62, 78, 90, 96, 108, 114, 118, 138, 145, 150, 158, 160, 172, 186, 204, 233, 247, 250, 276, 310, 312, 313, 336, 368, 371, 392, 414, 419, 436, 472, 481, 507, 517, 528, 535, 550, 565, 576, 585, 591, 597, 607, 654, 668, 672, 704, 864, 879, 883, 903, 916, 919, 965, 970, 982, 989, 1021, 1024, 1106, 1113, 1146, 1147, 1158, 1194, 1366, 1369, 1384, 1408], "q = (1/2, 0, 1/2)": [66, 66, 74, 87, 94, 97, 112, 117, 141, 142, 149, 154, 166, 184, 201, 207, 211, 267, 270, 272, 294, 312, 321, 326, 353, 377, 402, 415, 416, 424, 458, 485, 509, 522, 528, 539, 541, 560, 563, 589, 598, 608, 613, 638, 639, 699, 720, 850, 860, 884, 894, 902, 917, 967, 968, 984, 1015, 1016, 1043, 1078, 1137, 1145, 1151, 1160, 1190, 1368, 1380, 1390, 1398]}, "dispersion_cm-1": {"(ζ, 0, 0)": {"ζ = 0": [0, 0, 0, 74, 93, 94, 104, 112, 123, 146, 152, 157, 172, 189, 208, 210, 224, 240, 264, 273, 310, 320, 322, 331, 350, 377, 389, 412, 418, 444, 450, 477, 507, 522, 528, 532, 553, 556, 562, 596, 600, 611, 614, 632, 637, 701, 729, 848, 856, 885, 892, 901, 918, 959, 969, 985, 1005, 1012, 1051, 1079, 1136, 1137, 1156, 1172, 1210, 1350, 1369, 1381, 1410], "ζ = 1/4*": [12, 33, 56, 80, 82, 98, 108, 121, 128, 145, 149, 155, 172, 190, 206, 210, 223, 240, 264, 273, 306, 318, 320, 335, 350, 374, 392, 412, 418, 443, 450, 476, 509, 522, 528, 531, 551, 557, 562, 595, 599, 610, 613, 631, 639, 700, 726, 848, 857, 884, 894, 902, 918, 962, 972, 983, 1004, 1009, 1045, 1079, 1133, 1135, 1151, 1175, 1204, 1352, 1375, 1387, 1409], "ζ = 1/2": [42, 57, 79, 85, 90, 95, 109, 128, 129, 145, 145, 159, 170, 190, 207, 209, 224, 235, 264, 273, 303, 315, 320, 338, 351, 373, 394, 412, 418, 442, 449, 476, 511, 523, 528, 531, 551, 556, 561, 596, 596, 611, 613, 629, 639, 699, 722, 849, 858, 883, 896, 904, 917, 967, 969, 985, 1004, 1006, 1038, 1080, 1129, 1133, 1145, 1184, 1193, 1355, 1380, 1394, 1406]}, "(0, ζ, 0)": {"ζ = 0": [0, 0, 0, 74, 89, 94, 104, 113, 123, 143, 146, 152, 172, 187, 208, 210, 228, 240, 264, 273, 310, 321, 322, 331, 350, 377, 389, 412, 419, 443, 450, 477, 508, 522, 532, 546, 556, 556, 574, 594, 600, 614, 627, 632, 640, 701, 726, 848, 855, 885, 890, 918, 948, 969, 976, 985, 1005, 1026, 1079, 1098, 1137, 1147, 1162, 1169, 1210, 1341, 1350, 1381, 1389], "ζ = 1/4*": [20, 36, 68, 81, 87, 103, 106, 120, 123, 142, 147, 152, 170, 177, 193, 201, 224, 239, 259, 276, 300, 311, 331, 342, 355, 375, 391, 415, 420, 431, 461, 483, 504, 525, 529, 545, 556, 566, 570, 589, 596, 606, 623, 639, 653, 697, 718, 853, 867, 885, 890, 918, 937, 968, 974, 988, 1002, 1027, 1086, 1100, 1124, 1148, 1166, 1177, 1206, 1341, 1351, 1380, 1389], "ζ = 1/2": [31, 61, 68, 83, 87, 102, 115, 122, 134, 143, 149, 158, 169, 172, 190, 206, 212, 228, 258, 268, 288, 313, 336, 345, 357, 383, 390, 415, 420, 424, 474, 481, 515, 519, 526, 541, 555, 568, 571, 581, 594, 603, 618, 649, 669, 685, 711, 862, 875, 882, 897, 917, 919, 968, 975, 994, 994, 1027, 1092, 1105, 1113, 1144, 1167, 1191, 1196, 1342, 1351, 1380, 1390]}, "(0, 0, ζ)": {"ζ = 0": [0, 0, 0, 74, 89, 94, 104, 113, 123, 146, 146, 152, 172, 189, 208, 210, 235, 240, 264, 275, 310, 322, 323, 331, 351, 377, 390, 412, 422, 443, 450, 477, 509, 522, 528, 532, 556, 557, 567, 594, 600, 611, 614, 632, 641, 701, 727, 848, 859, 885, 890, 898, 918, 955, 969, 985, 1005, 1021, 1079, 1124, 1137, 1145, 1155, 1208, 1210, 1345, 1350, 1378, 1381], "ζ = 1/4*": [29, 40, 53, 74, 79, 101, 112, 116, 121, 137, 143, 152, 168, 190, 204, 212, 224, 252, 266, 270, 306, 316, 323, 336, 350, 374, 397, 413, 422, 435, 453, 482, 508, 523, 528, 533, 552, 559, 566, 593, 600, 610, 615, 635, 640, 702, 727, 849, 859, 884, 889, 897, 918, 955, 970, 984, 1006, 1020, 1078, 1125, 1139, 1146, 1156, 1205, 1215, 1346, 1350, 1378, 1381], "ζ = 1/2": [48, 54, 69, 77, 86, 93, 108, 120, 128, 134, 146, 148, 164, 186, 198, 214, 215, 262, 264, 273, 296, 313, 326, 329, 356, 374, 401, 415, 422, 427, 456, 487, 508, 522, 527, 535, 547, 562, 564, 592, 600, 609, 615, 638, 640, 704, 727, 850, 860, 886, 887, 897, 918, 955, 970, 984, 1013, 1013, 1077, 1127, 1141, 1144, 1157, 1203, 1217, 1347, 1349, 1379, 1381]}}, "density_of_states": {"bin_width_cm-1": 100, "percent_of_modes": [8, 14, 8, 9, 7, 13, 7, 2, 6, 8, 5, 7, 1, 5, 1]}, "mean_frequency_cm-1": 583, "mean_frequency_by_element_cm-1": {"Cu": 194, "B": 816, "S": 688, "O": 552}, "debye_temperature_of_the_mean_frequency_K": 1118, "widest_gap_cm-1": 118, "branch_groups": [{"branches": 27, "range_cm-1": [0, 402], "kinetic_energy_percent": {"O": 73, "S": 14, "Cu": 10}}, {"branches": 5, "range_cm-1": [412, 489], "kinetic_energy_percent": {"O": 86}}, {"branches": 15, "range_cm-1": [502, 730], "kinetic_energy_percent": {"O": 74, "S": 20}}, {"branches": 18, "range_cm-1": [848, 1224], "kinetic_energy_percent": {"O": 58, "B": 24, "S": 17}}, {"branches": 4, "range_cm-1": [1341, 1415], "kinetic_energy_percent": {"O": 57, "S": 43}}], "zero_point_energy_meV_per_atom": 108.4, "vibrational_free_energy_meV_per_atom": {"50 K": 108, "100 K": 107, "200 K": 100, "298 K": 87, "600 K": 21, "1000 K": -115}, "vibrational_entropy_J_per_K_mol_atoms": {"50 K": 1.4, "100 K": 4.1, "200 K": 9.6, "298 K": 14.6, "600 K": 26.9, "1000 K": 38.1}, "isochoric_heat_capacity_J_per_K_mol_atoms": {"50 K": 2.5, "100 K": 5.6, "200 K": 10.6, "298 K": 14.3, "600 K": 20.5, "1000 K": 23.0}, "isochoric_specific_heat_at_298_K_J_per_g_K": 0.703, "mean_on_site_force_constant_N_per_m": {"Cu": 197, "B": 470, "S": 1263, "O": 418}, "rms_displacement_along_one_axis_at_298_K_Å": null, "rms_displacement_along_one_axis_at_0_K_Å": null, "rms_displacement_by_axis_at_298_K_Å": null}, "structure": {"cell": {"a": 5.305, "b": 7.218, "c": 7.93, "alpha": 73.13, "beta": 70.89, "gamma": 85.53}, "sites": [["Cu", "1a", 0, 0, 0], ["B", "2i", 0.0976, 0.2751, 0.4642], ["S", "2i", 0.092, 0.42, 0.7502], ["S", "2i", 0.2818, 0.9918, 0.2947], ["O", "2i", 0.091, 0.072, 0.1966], ["O", "2i", 0.0826, 0.7351, 0.1049], ["O", "2i", 0.1062, 0.4221, 0.2917], ["O", "2i", 0.1802, 0.7944, 0.4338], ["O", "2i", 0.2139, 0.3558, 0.5725], ["O", "2i", 0.2817, 0.1201, 0.4176], ["O", "2i", 0.3003, 0.4877, 0.7926], ["O", "2i", 0.4516, 0.0328, 0.8121]], "relaxed_in": "r²SCAN", "starting_structure": "a measured one from the Crystallography Open Database"}, "ground_state": {"method": "r²SCAN", "program": "dft", "energy_above_hull_meV_per_atom": 0, "magnetic_order": "ferromagnetic", "kind_of_order_is_decided_in_this_method": false}, "notes_on_the_results": {"notes": ["No mode is imaginary at the wavevectors that were calculated. Between them the interpolation dips to 25i cm⁻¹ in a few modes, which is probably its own error. Calculated directly at q = (1/6, 1/6, 1/6), where it gave 17i, the lowest mode is 26 cm⁻¹.", "The zone's boundary is listed only where a wave doubles the cell. The softest mode there has 64% of its kinetic energy on O, 18% on S and 14% on Cu. O moves furthest.", "The displacements are unsettled and may be far off, and the sums at 50 to 200 K are less sure than the rest, since they rest on the longest waves, which the interpolation makes too soft.", "The forces are those of its calculated ferromagnetic order at 0 K.", "The dispersion's lines are in the reciprocal axes of the conventional cell, and run from Γ up to the wave that doubles the primitive cell. A point with * is interpolated, which is least sure for the lowest branches, and can make a real mode imaginary. At ζ = 0 the longitudinal modes have their shift for that direction. Here the interpolation may well make the lowest modes too soft.", "The remaining notes are on the crystal's structure and ground state.", "The magnetic order is undecided, since the lowest states are too close to rank with confidence.", "Without a U, the gap in r²SCAN of a compound with moments on an open d shell can be several times too narrow."]}, "run_times": {"this_property": ["r²SCAN single point, 361 runs (spin-polarised): from 18 s (23 atoms, 96 k-points) to 4.0 min (138 atoms, 16 k-points) on 16 vCPUs, summing to 6.4 h.", "PBEsol+U single point, 3 runs (23 atoms, spin-polarised): from 8 s (45 k-points) to 23 s (144 k-points) on 16 vCPUs (AMD EPYC), summing to 41 s.", "PBEsol+U single point, 2 runs (23 atoms, 24 k-points, spin-polarised, light settings): 10 to 12 s each on 4 vCPUs (AMD EPYC).", "PBEsol+U search for the lowest filling of the orbitals, 2 runs (23 atoms, 12 k-points, spin-polarised, light settings): 6 to 14 s each on 4 vCPUs (AMD EPYC).", "PBEsol+U relaxation (23 atoms, 45 k-points, spin-polarised, 10 steps): 30 s on 16 vCPUs (AMD EPYC).", "PBEsol+U single point with band energies, 2 runs (23 atoms, 144 k-points, spin-polarised): 36 s (bands at 53 k-points) and 46 s (bands at 151 k-points) on 16 vCPUs (AMD EPYC).", "PBEsol+U DFPT permittivity and Born charges with their ground state (23 atoms, 60 k-points, 96-point k-mesh for the field's response in a reduced basis, spin-polarised): 4.1 min on 16 vCPUs (AMD EPYC).", "phonopy, phonon spectrum and thermal properties from given force constants (23 atoms): 17 s on 4 vCPUs (AMD EPYC).", "phonopy, phonon density of states from given force constants (23 atoms): 7 s on 4 vCPUs (AMD EPYC).", "phonopy, phonon dispersion from given force constants (23 atoms): 2 s on 4 vCPUs (AMD EPYC).", "Together these used 104 vCPU-hours."]}}